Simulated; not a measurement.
{"formula": "HgAl2Se4", "space_group": "I-4", "property": "second-order optical susceptibility", "method": {"name": "r²SCAN perturbation theory to third order, for the electrons at low frequency with the ions held", "program": "The DFT code, with our own scripts for the figures over directions", "known_error": "In our tests on 17 crystals with gaps over 1.5 eV in r²SCAN, a main entry was typically 15% from the one measured with infrared light and at worst 3 times it, in NaNO₂, and small entries were far rougher."}, "notes": ["The response has local fields but no excitons, and keeps r²SCAN's own gap, which is about 1.9 eV on its k-mesh, though a mesh can miss the band edges.", "d is half of χ⁽²⁾, in Voigt's notation with x, y and z along a, b and c. Symmetry, and Kleinman's at low frequency, gives the entries that aren't listed, and all change sign in the inverted crystal.", "A powder's d is Kurtz and Perry's root mean square over orientations, which ignores phase matching. The largest d is a size, without its sign.", "The tests that give the known error had no compound of Hg.", "The values leave out spin–orbit coupling.", "The remaining notes are on the crystal's structure and ground state.", "The gap in r²SCAN is typically 20 to 30% too narrow, by our tests.", "With spin–orbit coupling a gap in r²SCAN is usually too narrow, so it needn't be nearer the real one than the gap without."], "caution": "The crystal's structure or ground state is in some doubt; see the notes after the results.", "values": {"powder_d_pm_per_V": 26.7, "largest_d_with_pump_and_harmonic_polarised_alike_pm_per_V": 36.5, "light_polarised_for_that_d": "at θ = 55° from z and φ = −38° from x", "d_pm_per_V": {"d14": 30.7, "d31": -7.66}, "refractive_indices_for_light_polarised": {"across c": 2.551, "along c": 2.459}, "miller_ratio_pm_per_V": 0.174}, "structure": {"cell": {"a": 5.811, "c": 10.819}, "sites": [["Hg", "2a", 0, 0, 0], ["Al", "2b", 0, 0, 0.5], ["Al", "2c", 0, 0.5, 0.25], ["Se", "8g", 0.2279, 0.2307, 0.6377]], "relaxed_in": "r²SCAN", "starting_structure": "a measured one from the Crystallography Open Database"}, "ground_state": {"method": "r²SCAN", "program": "dft", "energy_above_hull_meV_per_atom": 0, "magnetic_order": "none"}, "notes_on_the_results": {"notes": ["Miller's ratio is the powder's d over the cube of the mean linear susceptibility. The run bounds its own numerical error at 0.02 pm/V in an entry of d.", "The remaining notes are on the crystal's structure and ground state.", "Learned potentials relaxed some other structures of this formula and put them higher, and DFT didn't calculate them, so one may still be lower."]}, "run_times": {"this_property": ["r²SCAN DFPT Raman tensors and χ⁽²⁾ with their ground state (7 atoms, 4×4×4 k-mesh, 7×7×7 k-mesh for the density and further k-points of its own for the field's response): 2.1 min on 16 vCPUs (AMD EPYC)."]}}